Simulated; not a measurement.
{"material": "Pm-3m TiIr₃(100) on Pm-3m BaNbO₃(100)", "family": "joints between two conductors", "design": {"substrate": "BaNbO3", "film": "TiIr3", "fit": 1}, "method": "One abrupt interface between two stoichiometric slabs in vacuum, at 0 K, with the film strained to the substrate. Indices are on the axes of each space group's standard setting. Each crystal was relaxed beforehand in r²SCAN+rVV10 in VASP. The learned potential PET-MAD ranked its faces and endings, and with D3 chose the arrangement, and but for magnetic metals and some other magnets set the film's thinning and inner displacements and each slab's far face, which DFT holds as they are. r²SCAN+rVV10 in our DFT code (PAW, 480 eV, dipole correction) relaxed up to 6 Å on each side of the interface, and the same atoms of each slab alone, for up to three pairs of endings. The values are those of the pair with the highest work of separation less the cost of its two cuts, which is the potential's less what the bare slabs gain in DFT.", "check_against_measurements": {"summary": "The works were compared with published values for 30 pairs. The 6 pairs of solid elements, whose values rest on estimated surface energies, were 0.27 J/m² off (root mean square), but the 24 of a metal on a carbide, nitride or boride, mostly measured as liquid drops and then raised by 28% (the median by which the solid metals' calculated surface energies exceed their liquids' measured surface tensions), were 1.3 J/m² too high on average, and their differences hardly beat predicting none (1.15 against 1.26 J/m²). The work functions of 41 faces, nearly all of elements, were 0.31 eV off, and 0.11 eV too low on average. Works between other compounds, and the distance, are unchecked. About a fifth of the library was added after this comparison: most of its magnets, ordered alloys and semimetals, every crystal of over 24 atoms, and those with Pr, Nd or a noble gas.", "properties": {"work of separation": {"bar": "missed, with an error in a change of 1.18 J/m², against a bar of 0.45 and 1.44 for predicting no change", "least_change_taken_as_resolved": "1.45 J/m²"}, "contact potential": {"bar": "missed, with an error in a change of 0.41 eV, against a bar of 0.30 and 0.82 for predicting no change", "least_change_taken_as_resolved": "0.45 eV"}}}, "warnings": ["BaNbO₃ is taken to have no magnetic order, and so has no spin here, whether or not r²SCAN would give it a moment.", "Nothing tests how far the two crystals would react in time, or whether this interface could be grown. Other faces, endings or oxygen contents can give very different values."], "substrate": {"formula": "BaNbO3", "space_group": "Pm-3m", "lattice_lengths_A": [4.087, 4.087, 4.087], "face": "(100)", "cells_in_the_ending": 1, "outer_planes_before_relaxing": "NbO₂, BaO at 2.0 Å", "on_the_relaxed_bare_face": "each element's outermost atom lies at a depth of 0.0 Å for O, 0.1 Å for Nb and 2.0 Å for Ba", "bare_work_function_eV": 2.51}, "film": {"formula": "TiIr3", "space_group": "Pm-3m", "lattice_lengths_A": [3.841, 3.841, 3.841], "face": "(100)", "cells_in_the_ending": 1, "outer_planes_before_relaxing": "TiIr, Ir₂ at 1.9 Å", "on_the_relaxed_bare_face": "each element's outermost atom lies at a depth of 0.0 Å for Ir and 0.1 Å for Ti", "note": "The lattice lengths are the unstrained crystal's, and the bare levels the strained film's.", "bare_work_function_eV": 5.32}, "fit": "5 cells of TiIr₃(100) on 4 of BaNbO₃(100), with [02-1] along [010], in 66.8 Å² and 120 atoms; the film is strained by −4.8% and −4.8% in the plane and +3.8% along its normal", "values": {"work_of_separation_J_per_m2": 2.68, "shortest_distance_across_A": 2.08, "contact_potential_eV": 2.82}, "standard_errors": {}, "definitions": {"work_of_separation_J_per_m2": "The energy to part the interface into two relaxed slabs, with the film still strained.", "shortest_distance_across_A": "The shortest distance between an atom of the substrate and one of the film.", "contact_potential_eV": "The film's work function less the substrate's, on the bare faces that join."}, "search": ["the learned potential PET-MAD, with D3's dispersion, relaxed 32 placings of 4 pairs of endings, and has a work of separation of 2.63 J/m² for this one", "BaNbO₃ ends, before relaxing and in one cell of its face, in NbO₂, BaO at 2.0 Å", "TiIr₃ ends, before relaxing and in one cell of its face, in TiIr, Ir₂ at 1.9 Å"], "other_endings": ["in the same DFT with TiIr₃ ending in Ir₂, TiIr at 1.9 Å, which ranks 0.14 J/m² behind: contact potential +2.59 eV and work of separation 2.56 J/m², with a bare work function of 5.09 eV for TiIr₃ and Ir–O nearest across (its joined cell's furthest atom, of Nb, moved 0.43 Å)", "in the same DFT with BaNbO₃ ending in BaO, NbO₂ at 2.0 Å and TiIr₃ ending in Ir₂, TiIr at 1.9 Å, which ranks 0.83 J/m² behind: contact potential +2.97 eV and work of separation 1.87 J/m², with a bare work function of 2.12 eV for BaNbO₃, a bare work function of 5.09 eV for TiIr₃ and Ir–Ba nearest across (its joined cell's furthest atom, of Ba, moved 0.33 Å)"], "bonding": "shortest distance across 2.08 Å (Ir–O, the film's atom first); contacts within 1.17 times their covalent radii and 0.7 Å of both atoms' shortest: Ir–O 3.0 per nm² at 2.08–2.09 Å, Ti–O 6.0 per nm² at 2.15–2.21 Å, Ir–Nb 4.5 per nm² at 2.37–2.74 Å, Ti–Nb 6.0 per nm² at 2.63–2.87 Å", "structure": {"cell_A": [[8.174, 0.0, 0.0], [0.0, 8.174, 0.0], [0.0, 0.0, 35.84]], "symbols": "Ba O Nb O O Ba O Nb O O Ba O Nb O O Ba O Nb O O Ba O Nb O O Ba O Nb O O Ba O Nb O O Ba O Nb O O Ba O Nb O O Ba O Nb O O Ba O Nb O O Ba O Nb O O Ir Ir Ti Ir Ir Ir Ti Ir Ir Ir Ti Ir Ir Ir Ti Ir Ir Ir Ti Ir Ir Ir Ti Ir Ir Ir Ti Ir Ir Ir Ti Ir Ir Ir Ti Ir Ir Ir Ti Ir Ir Ir Ti Ir Ir Ir Ti Ir Ir Ir Ti Ir Ir Ir Ti Ir Ir Ir Ti Ir", "substrate_atoms": 60, "positions_from_the_learned_potential_A": [[0.01, 8.17, 6.81], [2.04, 2.04, 6.72], [2.04, 2.04, 8.74], [8.17, 2.04, 8.74], [2.04, 8.17, 8.74], [8.17, 8.17, 10.82], [2.04, 2.04, 10.79], [2.04, 2.04, 12.86], [8.17, 2.06, 12.82], [2.03, 0.0, 12.83], [8.16, 0.0, 14.95], [2.02, 2.06, 14.88], [2.01, 2.07, 17.03], [8.12, 1.75, 16.96], [2.41, 0.04, 17.0], [0.01, 4.09, 6.81], [2.04, 6.13, 6.72], [2.04, 6.13, 8.74], [8.17, 6.13, 8.74], [2.04, 4.08, 8.74], [8.17, 4.08, 10.82], [2.04, 6.13, 10.79], [2.05, 6.14, 12.85], [0.0, 6.12, 12.82], [2.06, 4.09, 12.81], [0.04, 4.1, 14.88], [2.04, 6.13, 14.86], [2.05, 6.15, 17.11], [8.16, 6.53, 17.0], [1.61, 4.1, 17.02], [4.09, 8.17, 6.81], [6.13, 2.04, 6.72], [6.13, 2.04, 8.74], [4.09, 2.04, 8.74], [6.13, 8.17, 8.74], [4.08, 8.17, 10.82], [6.13, 2.04, 10.79], [6.13, 2.03, 12.87], [4.08, 2.03, 12.83], [6.15, 8.17, 12.78], [4.09, 8.17, 14.96], [6.12, 1.9, 14.85], [6.08, 2.16, 17.04], [4.05, 2.39, 16.94], [5.76, 0.01, 17.01], [4.09, 4.09, 6.81], [6.13, 6.13, 6.72], [6.13, 6.13, 8.74], [4.09, 6.13, 8.74], [6.13, 4.08, 8.74], [4.08, 4.08, 10.82], [6.13, 6.13, 10.79], [6.13, 6.14, 12.86], [4.09, 6.15, 12.82], [6.11, 4.08, 12.85], [4.07, 4.12, 14.91], [6.13, 6.22, 14.85], [6.14, 6.07, 17.03], [4.09, 5.77, 17.01], [6.25, 4.04, 16.46], [2.05, 2.1, 29.12], [7.77, 2.92, 29.12], [1.23, 3.74, 27.14], [0.42, 1.29, 27.2], [2.05, 2.1, 25.2], [7.77, 2.92, 25.2], [1.24, 3.75, 23.26], [0.43, 1.29, 23.21], [2.06, 2.1, 21.03], [7.83, 2.94, 21.28], [1.24, 3.86, 19.14], [0.34, 1.39, 19.09], [3.69, 7.0, 29.12], [1.23, 7.82, 29.12], [2.87, 0.47, 27.14], [2.05, 6.19, 27.2], [3.69, 7.01, 25.2], [1.23, 7.83, 25.2], [2.86, 0.46, 23.25], [2.05, 6.19, 23.16], [3.74, 7.02, 21.21], [1.22, 7.88, 21.2], [2.82, 0.33, 19.14], [2.05, 6.18, 19.49], [6.96, 0.47, 29.12], [4.5, 1.28, 29.12], [6.14, 2.1, 27.14], [5.32, 7.83, 27.2], [6.96, 0.47, 25.2], [4.5, 1.29, 25.2], [6.14, 2.1, 23.2], [5.33, 7.82, 23.21], [6.98, 0.43, 21.26], [4.47, 1.26, 21.24], [6.16, 2.13, 19.7], [5.46, 7.89, 19.09], [0.42, 5.37, 29.12], [6.14, 6.19, 29.12], [7.77, 7.01, 27.14], [6.96, 4.56, 27.2], [0.42, 5.37, 25.2], [6.14, 6.19, 25.2], [7.78, 7.0, 23.25], [6.94, 4.56, 23.22], [0.37, 5.37, 21.23], [6.13, 6.2, 21.14], [7.89, 6.92, 19.12], [6.83, 4.54, 19.22], [5.32, 3.74, 29.12], [2.87, 4.55, 29.12], [4.5, 5.37, 27.14], [3.69, 2.92, 27.2], [5.32, 3.74, 25.2], [2.87, 4.56, 25.2], [4.5, 5.38, 23.25], [3.67, 2.9, 23.21], [5.3, 3.77, 21.29], [2.88, 4.5, 21.22], [4.39, 5.4, 19.14], [3.78, 2.79, 19.07]], "relaxed_positions_A": [[0.01, 8.17, 6.81], [2.04, 2.04, 6.72], [2.04, 2.04, 8.74], [8.17, 2.04, 8.74], [2.04, 8.17, 8.74], [8.17, 8.17, 10.82], [2.04, 2.04, 10.79], [2.05, 2.04, 12.87], [8.16, 2.05, 12.82], [2.03, -0.01, 12.81], [8.15, -0.03, 14.88], [2.07, 2.04, 14.83], [1.9, 2.04, 17.07], [8.07, 1.94, 16.5], [2.45, 0.05, 17.03], [0.01, 4.09, 6.81], [2.04, 6.13, 6.72], [2.04, 6.13, 8.74], [8.17, 6.13, 8.74], [2.04, 4.08, 8.74], [8.17, 4.08, 10.82], [2.04, 6.13, 10.79], [2.05, 6.13, 12.86], [0.0, 6.12, 12.8], [2.05, 4.09, 12.8], [0.05, 4.09, 14.86], [2.05, 6.14, 14.85], [2.07, 6.16, 17.14], [8.19, 6.59, 17.04], [1.65, 4.12, 17.06], [4.09, 8.17, 6.81], [6.13, 2.04, 6.72], [6.13, 2.04, 8.74], [4.09, 2.04, 8.74], [6.13, 8.17, 8.74], [4.08, 8.17, 10.82], [6.13, 2.04, 10.79], [6.11, 2.04, 12.87], [4.07, 2.04, 12.76], [6.14, 8.16, 12.75], [4.07, 8.16, 14.96], [5.98, 1.89, 14.76], [6.15, 2.18, 17.08], [4.01, 2.4, 17.02], [5.8, 0.02, 17.01], [4.09, 4.09, 6.81], [6.13, 6.13, 6.72], [6.13, 6.13, 8.74], [4.09, 6.13, 8.74], [6.13, 4.08, 8.74], [4.08, 4.08, 10.82], [6.13, 6.13, 10.79], [6.13, 6.13, 12.87], [4.08, 6.14, 12.82], [6.12, 4.08, 12.83], [4.06, 4.09, 14.93], [6.14, 6.2, 14.83], [6.18, 6.06, 17.06], [4.11, 5.79, 17.05], [6.22, 4.05, 16.45], [2.12, 2.13, 29.26], [7.84, 2.95, 29.26], [1.3, 3.77, 27.28], [0.48, 1.31, 27.34], [2.12, 2.13, 25.34], [7.84, 2.95, 25.34], [1.31, 3.77, 23.34], [0.49, 1.32, 23.34], [2.15, 2.15, 21.18], [7.89, 2.97, 21.38], [1.28, 3.86, 19.16], [0.5, 1.4, 19.27], [3.75, 7.03, 29.26], [1.3, 7.85, 29.26], [2.93, 0.5, 27.28], [2.12, 6.22, 27.34], [3.75, 7.04, 25.34], [1.3, 7.85, 25.34], [2.93, 0.5, 23.32], [2.12, 6.22, 23.31], [3.8, 7.04, 21.29], [1.3, 7.89, 21.31], [2.88, 0.35, 19.18], [2.1, 6.2, 19.51], [7.02, 0.49, 29.26], [4.57, 1.31, 29.26], [6.2, 2.13, 27.28], [5.39, 7.85, 27.34], [7.02, 0.5, 25.34], [4.57, 1.31, 25.34], [6.21, 2.13, 23.3], [5.39, 7.85, 23.33], [7.04, 0.46, 21.36], [4.55, 1.29, 21.32], [6.3, 2.18, 19.71], [5.54, 7.97, 19.07], [0.48, 5.4, 29.26], [6.2, 6.22, 29.26], [7.84, 7.04, 27.28], [7.02, 4.58, 27.34], [0.48, 5.4, 25.34], [6.21, 6.22, 25.34], [7.84, 7.03, 23.32], [7.01, 4.6, 23.34], [0.44, 5.41, 21.32], [6.19, 6.24, 21.21], [7.95, 6.99, 19.15], [6.91, 4.6, 19.27], [5.39, 3.76, 29.26], [2.94, 4.58, 29.26], [4.57, 5.4, 27.28], [3.75, 2.95, 27.34], [5.39, 3.77, 25.34], [2.94, 4.58, 25.34], [4.57, 5.41, 23.33], [3.75, 2.94, 23.33], [5.36, 3.79, 21.34], [2.94, 4.54, 21.31], [4.44, 5.41, 19.18], [3.88, 2.79, 19.06]], "largest_force_eV_per_A": 0.052}, "run_times": ["structure search with the learned potential PET-MAD and D3 (120 atoms): 234 s on 16 vCPUs (AMD EPYC).", "r²SCAN+rVV10 relaxation of a slab in our DFT code, 5 runs (60 to 120 atoms): 210 to 3,851 s each on 16 vCPUs (AMD EPYC).", "r²SCAN+rVV10 single point of a slab in our DFT code, 4 runs (60 to 120 atoms): 106 to 1,775 s each on 16 vCPUs (AMD EPYC, Intel Xeon).", "r²SCAN+rVV10 relaxation of a slab in our DFT code, 3 runs (60 to 120 atoms): 47 to 257 s each on 16 vCPUs (AMD EPYC).", "r²SCAN+rVV10 single point of a slab in our DFT code, 3 runs (60 to 120 atoms): 22 to 177 s each on 16 vCPUs (AMD EPYC)."]}